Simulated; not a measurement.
{"formula": "Nb6W2Mo", "space_group": "C2/m", "property": "relaxed structure and formation energy", "method": {"name": "r²SCAN", "program": "dft", "known_error": "On alloys and other crystals with few anions or none in our tests, it missed measured formation enthalpies by 0.05 eV per atom and volumes by 1.5% on average. Its competing phases and elements may have used any of our builds. Put on one zero, their energies agreed within 0.13 meV per atom in nine of ten, but about one magnetic run in fifty ended in another state."}, "notes": ["A learned potential took the relaxation's first steps, and DFT finished it. No distortion of lower symmetry was looked for, except any that an order of spins or orbitals brings, so the crystal may be unstable against one.", "The values with spin–orbit coupling rest on a further run, with no atom moved. All the others leave it out.", "The hull is built from a list of measured and predicted phases of these elements, in the same method. Most of those were relaxed by a learned potential and then loosely by DFT, which in a few left the potential's cell as it was.", "In our tests the cohesive energies of 22 transition metals missed by 0.4 eV per atom on average, and a compound carries its elements' errors in proportion.", "The states at the Fermi level are averaged over about 0.1 eV.", "A label such as Nb1 counts that element's sites, in the structure's order.", "The formation energy is relative to bcc Nb, bcc W and bcc Mo.", "Our list of phases has no other structure of this formula, so none was compared."], "structure": {"cell": {"a": 10.254, "b": 3.233, "c": 9.774, "beta": 107.79}, "sites": [["Nb", "4i", 0.002, 0, 0.3302], ["Nb", "4i", 0.3301, 0, 0.4405], ["Nb", "4i", 0.3334, 0, 0.1096], ["W", "4i", 0.3368, 0, 0.7829], ["Mo", "2a", 0, 0, 0]], "relaxed_in": "r²SCAN", "before_relaxation": {"source": "a calculated one from the Alexandria database", "space_group": "C2/m", "cell": {"a": 10.304, "b": 3.26, "c": 9.786, "beta": 108.02}, "sites": [["Nb", "4i", 0.0017, 0, 0.3304], ["Nb", "4i", 0.3303, 0, 0.4408], ["Nb", "4i", 0.3332, 0, 0.1098], ["W", "4i", 0.3369, 0, 0.7826], ["Mo", "2a", 0, 0, 0]]}}, "values": {"formation_energy_eV_per_atom": -0.032, "energy_above_hull_meV_per_atom": 27, "cohesive_energy_eV_per_atom": 6.72, "band_gap_eV": 0.0, "states_at_fermi_level_per_eV_per_atom": 0.95, "unenhanced_sommerfeld_coefficient_mJ_per_K2_per_mol_of_atoms": 2.23, "density_g_per_cm3": 10.99, "volume_Å3_per_atom": 17.14, "magnetic_order": "none", "formation_energy_with_spin_orbit_eV_per_atom": -0.026, "band_gap_with_spin_orbit_eV": 0.0, "states_at_fermi_level_with_spin_orbit_per_eV_per_atom": 0.94, "dimensions_of_bonding": 3, "is_polar": false, "nearest_neighbours_Å": {"Nb–W": 2.77, "W–Mo": 2.78, "Nb–Mo": 2.79, "Nb–Nb": 2.8}, "neighbours": {"Nb1": "3 W (2 at 2.77 and 1 at 3.31 Å), 10 Nb at 2.82 to 3.33 Å and 1 Mo at 3.22 Å", "Nb2": "11 Nb at 2.80 to 3.32 Å and 3 W (2 at 2.83 and 1 at 3.33 Å)", "Nb3": "3 Mo (2 at 2.79 and 1 at 3.26 Å), 4 W (2 at 2.81, 1 at 3.20 and 1 at 3.22 Å) and 7 Nb (4 at 2.81 to 2.82 and 3 at 3.23 to 3.24 Å)", "W": "10 Nb (6 at 2.77 to 2.83 and 4 at 3.20 to 3.33 Å), 2 Mo at 2.78 Å and 2 W at 3.23 Å", "Mo": "4 W at 2.78 Å, 8 Nb (4 at 2.79, 2 at 3.22 and 2 at 3.26 Å) and 2 Mo at 3.23 Å"}, "lowest_mixture_of_other_formulas": [{"formula": "NbW", "space_group": "Fd-3m", "share_of_atoms": 0.444, "formation_energy_eV_per_atom": -0.058, "structure_is_from": "OQMD"}, {"formula": "Nb2Mo", "space_group": "I4/mmm", "share_of_atoms": 0.333, "formation_energy_eV_per_atom": -0.1, "structure_is_from": "Alexandria"}, {"formula": "Nb", "share_of_atoms": 0.222}], "energy_above_that_mixture_meV_per_atom": 27}, "notes_on_the_results": {"notes": ["No lower state came from starting with parallel or opposed spins."]}, "run_times": {"relaxation_and_ground_state": ["The learned potential PET-MAD, first guess at the structure, which DFT may not use (9 atoms): 15 s on 4 vCPUs (AMD EPYC).", "r²SCAN single point, 2 runs (9 atoms): 12 s (225 k-points, light settings) and 20 s (80 k-points, spin-polarised) on 4 vCPUs (AMD EPYC).", "r²SCAN single point, 18 runs (9 atoms): from 6 s to 12 s (both of those: 225 k-points, spin-polarised, light settings) on 16 vCPUs (AMD EPYC), summing to 2.6 min.", "r²SCAN relaxation, 2 runs (9 atoms, 7 steps): 16 s (288 k-points) and 20 s (576 k-points) on 16 vCPUs (AMD EPYC).", "r²SCAN single point with band energies (9 atoms, 288 k-points, bands at 390 k-points): 13 s on 16 vCPUs (AMD EPYC).", "r²SCAN single point with density of states (9 atoms, 135 k-points, 1,080-point k-mesh for the density of states): 15 s on 16 vCPUs (AMD EPYC).", "r²SCAN+SOC single point with density of states (9 atoms, 135 k-points, 1,080-point k-mesh for the density of states): 31 s on 16 vCPUs (AMD EPYC).", "Together these used 71 vCPU-minutes."]}}